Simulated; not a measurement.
{"film": "amorphous In–Zn oxide (In:Zn = 5:1)", "defect": "one H in an oxygen vacancy", "series": "Single H atoms in oxygen vacancies in amorphous In–Zn oxide (In:Zn = 5:1), from site to site", "method": "Plane-wave PAW DFT in our DFT code, at the one k-point (¼, ¼, ¼) and at the film's own fixed lattice. r²SCAN found the structures, with the middle of a smooth cutoff at 330 eV in the searches and then at 540 eV. HSE06, DD-PBE0 and HISS are single points at those structures, at 510 eV. DD-PBE0 has 1/ε∞ = 0.244 of exact exchange, by the film's calculated ε∞, and HISS is a double range-separated hybrid. An even number of electrons was relaxed without spin, and then tested for a lower magnetic state in r²SCAN, but in the hybrids only at saddles with a narrow gap. \"HSE06, relaxed\" is no single point, but has each structure converged again in HSE06. At each charge DFT relaxed starting structures about the site, and for a full shell that stayed there a learned potential proposed more. The lowest form at the site was taken, which needn't be the lowest in the cell. Where hops were searched, it then settled, step by step, into any lower minimum that it reaches with its electrons kept, either over less than 0.2 eV or, if that minimum is no hop away, by a way no higher than its lowest hop. Values are for the settled form unless they say otherwise. Only forms with the H on metal were searched, and a hydroxyl beside trapped electrons may lie lower. Further electrons count as the defect's if a metal within 4.2 Å of the H has a good share of them, so their trap may be a new bond beside it. Some starts at −1 moved metals or an O by 1 to 3 Å to make room for one, and how fast such a form arises is unknown. The learned potential followed up only the first round of those starts, and only where that gave a new or lower form. A formation energy has the Fermi level at the conduction edge, counts O from ½O₂ and H from ½H₂ at rest, and has Kumagai and Oba's correction for a charge's images. A level (q/q′) is the Fermi level at which those charges tie. Levels are counted from the same method's conduction edge in the perfect cell, with its atoms at rest, so a negative one is in the gap and a positive one in the band. That edge is at Γ, from a 2×2×2 mesh. Electrons that spread over more than a quarter of the atoms are the band's, and give no value. Atoms' shares and charges, lengths and harmonic wavenumbers are r²SCAN's. A free energy adds the ideal gas and three modes for each atom that comes or goes, and no other change in the film's vibrations or edges. To see whether the glass itself had relaxed, each full shell's form was undone, with any missing O put back in the best of up to 25 holes. A form one hop away wasn't, and may include such a gain. It's the end of one of the lowest few hops, and others may end lower. In, Ga and Zn count as bonded to O within 2.65, 2.35 and 2.5 Å, and to H within 2.45, 2.2 and 2.25. A bond to O is broken or made if it passes that by 0.15 Å on both sides. Coordinates are in Å from the O, the vacant site, the H or the middle of two H.", "film's_making": "The film is modelled by 7 cubic, periodic and stoichiometric cells of 174 atoms, with no surface and no hydrogen of their own. A learned potential cooled each from a melt, at 30 K/ps from 1,900 to 700 K, at no pressure. Most compositions were cooled more slowly, but those like this one then tend to crystallise. 1 more of this film's cells was dropped for beginning to crystallise. r²SCAN relaxed the cells to zero pressure, though a cube keeps a shear stress of about 1 GPa, and aged them: it put a vacancy (neutral, and +2) or a proton at each O, or a hydride beside each metal atom, relaxed, undid that and relaxed again, and kept any form that was over 0.04 eV lower with no O–O or metal–metal bond. A wider search can still find lower ones. A sputtered or ALD film isn't made so, and its structure may differ.", "known_errors": "At 34 sites r²SCAN's search was repeated with twice the effort and another seed. Of their 60 forms, 49 kept their energy within 0.05 eV. Seven came out lower, by up to 0.4 eV (about 30% of r²SCAN's gap), and four higher, by up to 0.75. Forms in five compositions were relaxed again in cells eight times as large, in r²SCAN at the lower cutoff and with no new search. Some bare vacancies then gave their electrons to the band, and fell by 0.4 to 1.5 eV (30% of r²SCAN's gap or more), so the small cell can hold forms that a film wouldn't. They were all three neutral ones whose filled level lay within 0.3 eV of the conduction edge, three of 13 from there to 0.7, and seven of nine at +1 within 0.6, but none of 13 deeper forms. With electrons kept at the defect, 39 levels moved by 0.05 eV (root mean square; 4% of that gap), and 81 formation energies by 0.06, but 20 others, in which more than five atoms move over 0.5 Å, by 0.18 (15%). At the same structures, 16 r²SCAN levels differed in VASP by 0.04 eV, and 40 formation energies by 0.07 (root mean squares; 3 and 5% of the gap). From each method's conduction edge, 29 levels lay on average 0.57 eV higher in r²SCAN than in the RPA with G₀W₀'s edge, and 0.40 higher in HSE06 (19 and 14% of G₀W₀'s gap). DD-PBE0's and HISS's differed from the RPA's by 2 and 5% of it (root mean squares), though their gaps are 17% wider. Those tests were made before starts that rearrange the film were added at −1. With about twice the starts, that form's energy then stayed within 0.05 eV at 11 of 16 sites, fell at two, by up to 0.7 eV (about half of r²SCAN's gap), and rose at three, by up to 0.5. In cells eight times as large, 20 forms with two electrons trapped beside one H were relaxed again too. Five of the nine whose filled level lay over r²SCAN's conduction edge or within 0.3 eV of it gave them to the band, but none of 11 deeper ones. With their electrons kept, their levels moved by 0.05 eV (root mean square; 3% of r²SCAN's gap). ", "lab_check": "We found no measured thermodynamic level or formation energy of this defect in an amorphous film, so those and their trends with composition are unchecked. In crystalline ZnO, r²SCAN makes H on an O site a shallow donor, as is observed. Five of hydrogen's harmonic wavenumbers in crystalline ZnO and In₂O₃ were 5.3% from measured ones in r²SCAN (root mean square, with the stretches' anharmonicity taken out), which just misses our bar of 5%. This defect's two were 8% low and 5% high. HSE06's gap of amorphous InGaZnO₄ is 21% under measured ones, and DD-PBE0's and HISS's are 8 to 9% over.", "cell": {"atoms": "In60 Zn12 O102", "side_Å": 13.25, "film's_density_g/cm³": 6.63}, "site": "cell 4, site 123 (In4), an O that was chosen at random, apart from its cell's others", "that_O_in_the_perfect_film": {"its_metals_(and_how_many_O_each_has)": "In at 2.08 Å (5 O), In at 2.13 Å (5 O), In at 2.17 Å (6 O), In at 2.27 Å (5 O)", "Bader_charge_e": -1.29, "electron's_potential_energy_over_the_mean_at_O_eV": -0.26, "atoms_within_3.5_Å_xyz": "O 0.00 0.00 0.00; In 1.58 -0.58 1.23; In -0.64 1.94 0.60; In -0.91 -0.49 -1.90; In -1.61 -1.12 1.14; O -1.86 1.49 -1.11; O -1.33 0.74 2.29; O 0.39 -2.19 1.77; O -2.42 -1.43 -0.75; O 2.83 -0.99 -0.40; O 1.80 1.18 2.33; O 0.21 -2.24 -2.35; O 0.14 0.86 -3.22; O 0.52 3.24 -0.87"}, "cell's_gap_eV": {"r²SCAN": 0.75, "HSE06": 1.75, "DD-PBE0": 2.38, "HISS": 2.64, "HSE06, relaxed": 1.83}, "calculated_static_permittivity_in_the_correction": 15.4, "charges": [{"charge": "+1", "starting_structures": "28", "hydrogen_is": "H on metal", "hydrogen": [{"nearest_O_Å": 2.559, "its_metals": "In at 2.02 Å (5 O), In at 2.13 Å (4 O), In at 2.40 Å (5 O)", "Bader_charge_e": -0.52}], "from_the_chosen_site_Å": 0.29, "film's_change": {"furthest_move": "In by 1.16 Å", "move_over_0.5_Å": "1 In and 1 O", "bonds_broken": "2 In–O", "bonds_made": "4 In–O"}, "atoms_within_3.5_Å_xyz": "H 0.00 0.00 0.00; In -0.92 -0.28 -1.77; In 1.51 -0.29 1.47; In -1.83 -0.86 1.29; In -0.52 2.29 0.83; O -1.72 1.69 -0.85; O 0.30 -1.88 1.90; O 1.28 1.70 1.80; O 2.66 -0.80 -0.17; O -2.46 -1.17 -0.64; O -1.37 0.95 2.33; O 0.16 -2.02 -2.24; O 0.14 1.08 -3.07", "H's_wavenumbers_cm⁻¹": [1191, 775, 647], "formation_energy_eV": {"r²SCAN": 2.81, "HSE06": 2.75, "DD-PBE0": 3.04, "HISS": 3.4, "HSE06, relaxed": 2.8}, "of_which_the_images'_correction_in_r²SCAN_eV": 0.08, "a_lower_form_one_hop_away": {"hop": "from H on metal to a hydroxyl", "barrier_in_r²SCAN_eV": 1.38, "formation_energy_eV": {"r²SCAN": 2.73, "HSE06": 2.73, "DD-PBE0": 3.01, "HISS": 3.72, "HSE06, relaxed": 2.76}}, "to_add_for_a_free_energy_eV": {"for its O, against 0.2 bar of O₂": {"100 °C": -0.39}, "for its H, against 0.05 bar of H₂": {"100 °C": 0.28}, "note": "Those two gases can't be in equilibrium together. In H₂, water sets a far lower potential for O, which wasn't calculated."}}, {"charge": "0", "starting_structures": "6, of which 4 gave electrons to the conduction band and 1 trapped their charge elsewhere in the film", "hydrogen_is": "H on metal", "hydrogen": [{"nearest_O_Å": 2.499, "its_metals": "In at 1.90 Å (3 O), In at 2.12 Å (5 O), In at 2.30 Å (5 O)", "Bader_charge_e": -0.48}], "trapped_electrons": {"of_the_highest_filled_level": "In with 3 O has 24% (and gains 0.60 e), In with 5 O has 11% (and gains 0.19 e)", "closest_of_those_metals": "In–In at 3.33 Å, against 3.67 in the perfect film"}, "from_the_chosen_site_Å": 0.48, "film's_change": {"furthest_move": "O by 2.70 Å", "move_over_0.5_Å": "6 O and 4 In", "bonds_broken": "7 In–O", "bonds_made": "5 In–O"}, "trapped_electrons'_Kohn–Sham_level_eV": {"r²SCAN": -0.07, "HSE06": -0.56, "DD-PBE0": -1.17, "HISS": -1.14, "HSE06, relaxed": -0.51}, "formation_energy_eV": {"r²SCAN": 6.27, "HSE06": 6.04, "DD-PBE0": 6.06, "HISS": 6.45, "HSE06, relaxed": 6.06}}, {"charge": "−1", "starting_structures": "95, of which 79 gave electrons to the conduction band, 1 trapped their charge elsewhere in the film and 3 went to another place or bonding", "hydrogen_is": "H on metal", "hydrogen": [{"nearest_O_Å": 2.732, "its_metals": "In at 1.86 Å (4 O), In at 1.92 Å (4 O)", "Bader_charge_e": -0.47}], "trapped_electrons": {"of_the_highest_filled_level": "In with 4 O has 19% (and gains 0.65 e), In with 4 O has 14% (and gains 0.40 e)", "closest_of_those_metals": "In–In at 2.85 Å, against 3.19 in the perfect film"}, "from_the_chosen_site_Å": 1.16, "film's_change": {"furthest_move": "O by 1.21 Å", "move_over_0.5_Å": "2 O and 2 In", "bonds_broken": "3 In–O", "bonds_made": "2 In–O and 1 Zn–O"}, "atoms_within_3.5_Å_xyz": "H 0.00 0.00 0.00; In 0.81 -1.21 1.16; In -1.38 1.23 0.54; O 0.73 0.43 2.60; O -0.30 2.56 -0.93; O 2.11 -1.79 -0.41; In -1.78 -1.33 -1.85; O 2.73 1.02 -0.12; O -2.12 -0.10 2.02; O -2.67 0.74 -1.04; O -0.77 0.08 -3.17; Zn 2.83 -0.20 -1.62; O -0.36 -2.86 1.62; In -2.42 -2.18 0.79; In 1.92 2.81 -0.73", "H's_wavenumbers_cm⁻¹": [1473, 976, 596], "trapped_electrons'_Kohn–Sham_level_eV": {"r²SCAN": 0.13, "HSE06": -0.34, "DD-PBE0": -0.94, "HISS": -0.8, "HSE06, relaxed": -0.54}, "formation_energy_eV": {"r²SCAN": 5.57, "HSE06": 5.12, "DD-PBE0": 4.85, "HISS": 5.1, "HSE06, relaxed": 5.08}, "of_which_the_images'_correction_in_r²SCAN_eV": 0.06, "to_add_for_a_free_energy_eV": {"for its O, against 0.2 bar of O₂": {"100 °C": -0.39}, "for its H, against 0.05 bar of H₂": {"100 °C": 0.3}, "note": "Those two gases can't be in equilibrium together. In H₂, water sets a far lower potential for O, which wasn't calculated."}}], "level_(+1/−1)_from_the_conduction_edge_eV": {"r²SCAN": 1.38, "HSE06": 1.18, "DD-PBE0": 0.91, "HISS": 0.85, "HSE06, relaxed": 1.14}, "that_level_with_the_lower_forms_one_hop_away_eV": {"r²SCAN": 1.42, "HSE06": 1.2, "DD-PBE0": 0.92, "HISS": 0.69, "HSE06, relaxed": 1.16}, "stable_charge_at_the_conduction_edge,_before_any_hop": {"r²SCAN": "+1", "HSE06": "+1", "DD-PBE0": "+1", "HISS": "+1", "HSE06, relaxed": "+1"}, "those_methods_agree_on_it": true, "formation_energy_of_this_site's_vacancy_with_no_H,_before_any_settling_elsewhere,_by_charge_eV": {"+2": {"r²SCAN": 2.44, "HSE06": 2.54, "DD-PBE0": 3.11, "HISS": 3.68, "HSE06, relaxed": 2.62}, "0": {"r²SCAN": 3.52, "HSE06": 3.36, "DD-PBE0": 3.38, "HISS": 3.97, "HSE06, relaxed": 3.35}}, "energy_of_filling_it_from_H₂,_for_each_H,_with_electrons_at_the_conduction_edge_eV": {"from charge 0 to +1": {"r²SCAN": -0.71, "HSE06": -0.61, "DD-PBE0": -0.34, "HISS": -0.57, "HSE06, relaxed": -0.55}, "from charge +2 to +1": {"r²SCAN": 0.37, "HSE06": 0.21, "DD-PBE0": -0.07, "HISS": -0.27, "HSE06, relaxed": 0.18}}, "notes": ["At charge +1, the film doesn't go back once the defect is undone, but in r²SCAN stays 0.10 eV over where it began.", "At charge 0, in r²SCAN, HSE06 and relaxed HSE06, the highest filled level lies over the conduction edge or within 0.6 eV of it, so in a larger cell the band may take its electrons.", "At charge 0, the form given is a separate and much higher structure, and not the lowest charge's form with one electron fewer, so no level is taken from it.", "At charge −1, in r²SCAN, the highest filled level lies over the conduction edge or within 0.3 eV of it, so in a larger cell the band may take its electrons.", "At charge −1, a start in which the vacancy or its H went to another place or bonding lay 0.1 eV lower in the search."], "note_on_the_runs": "A run of rough relaxations has up to four, with the time of all and the steps of the longest.", "run_times": ["rough r²SCAN relaxations of a search, in our DFT code, 19 runs (174 atoms): 71 to 718 s each on 8 vCPUs (AMD EPYC, Intel Xeon).", "relaxations with a learned potential, and not DFT (174 atoms): 8 s on one shared H100.", "rough r²SCAN relaxations of a search, in our DFT code, 42 runs (174 atoms): 191 to 5,690 s each on 4 vCPUs (AMD EPYC, AMD EPYC 9755, Intel Xeon).", "r²SCAN relaxation and single point, in our DFT code, 4 runs (174 atoms): 208 to 503 s each on 8 vCPUs (AMD EPYC, AMD EPYC 9755, Intel Xeon).", "single points in HSE06, DD-PBE0, HISS, with the search for lower states, in our DFT code, 2 runs (174 atoms): 39 to 54 s each on one H200.", "HSE06 relaxation and single point, in our DFT code, 2 runs (174 atoms): 21 to 27 s each on one H200.", "r²SCAN force constants by finite differences, in our DFT code, 3 runs (174 atoms): 157 to 276 s each on 8 vCPUs (AMD EPYC, AMD EPYC 9755).", "single points in HSE06, DD-PBE0, HISS, with the search for lower states, in our DFT code, 2 runs (174 atoms): 41 to 155 s each on one H100.", "HSE06 relaxation and single point, in our DFT code, 2 runs (174 atoms): 26 to 60 s each on one H100.", "the molecule O₂ in each method, in our DFT code (2 atoms): 76 s on one H200.", "the molecule H₂ in each method, in our DFT code (2 atoms): 63 s on one H200.", "rough r²SCAN relaxations of a search, in our DFT code (174 atoms): 12 s on one H200.", "r²SCAN relaxation and single point, in our DFT code (174 atoms): 16 s on one H200.", "single points in r²SCAN, HSE06, DD-PBE0, HISS, with the search for lower states, in our DFT code (174 atoms): 130 s on one H200.", "single points in HSE06, with the search for lower states, in our DFT code (174 atoms): 44 s on one H200."]}